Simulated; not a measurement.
{"formula": "Zr3Co8Ir", "space_group": "R3m", "property": "plasma frequency and Fermi velocity", "method": {"name": "r²SCAN", "program": "The DFT code and BoltzTraP2 26.3.1", "known_error": "In our tests on 28 metals, its plasma frequencies missed the measured ones by 13% in the median and were mostly too high, most of all in the magnets Fe and FeSn, at 1.7 and 2.6 times the measured."}, "notes": ["BoltzTraP2 interpolated the bands from 396 irreducible k-points. The sums over the Fermi surface are at 300 K, without spin–orbit coupling. The plasma frequency is Drude's, unscreened. All electrons are taken to have one mean free path λ, which isn't calculated. Correlations that make electrons heavier are left out.", "These are the figures of the magnetic order that is given, and can change much with that order.", "The remaining notes are on the crystal's structure and ground state.", "r²SCAN puts the magnetic metals Cr, Fe and Co too low in energy beside many of their compounds, so one that has been made can seem unstable, most of all where that element is among its competing phases.", "r²SCAN can give a metal moments that are too large, or that the real one lacks, and can choose the wrong order."], "values": {"plasma_frequency_eV": 2.15, "rms_fermi_velocity_1e5_m_per_s": 1.93, "resistivity_times_mean_free_path_1e-16_ohm_m2": 25.7, "lowest_plasma_frequency_eV": 1.47, "highest_plasma_frequency_eV": 2.42, "resistivity_times_mean_free_path_along_best_axis_1e-16_ohm_m2": 22.8, "resistivity_times_mean_free_path_along_worst_axis_1e-16_ohm_m2": 34.5, "spin_polarisation_of_current_percent": 65}, "structure": {"cell": {"a": 4.859, "c": 23.711}, "sites": [["Zr", "3a", 0, 0, 0], ["Zr", "3a", 0, 0, 0.1312], ["Zr", "3a", 0, 0, 0.5161], ["Co", "3a", 0, 0, 0.3209], ["Co", "3a", 0, 0, 0.8188], ["Co", "9b", 0.167, 0.833, 0.4022], ["Co", "9b", 0.1685, 0.8315, 0.9035], ["Ir", "3a", 0, 0, 0.635]], "relaxed_in": "r²SCAN", "starting_structure": "a calculated one from the Alexandria database"}, "ground_state": {"method": "r²SCAN", "program": "dft", "energy_above_hull_meV_per_atom": 72, "magnetic_order": "ferromagnetic"}, "notes_on_the_results": {"notes": ["The plasma frequency is 2.42 eV in the ab plane and 1.47 along c, with a root mean square of 2.15.", "The resistivity times λ is 22.8 × 10⁻¹⁶ Ω m² in the ab plane and 34.5 along c, with a harmonic mean of 25.7.", "The mean plasma frequency is 1.95 eV for the majority spin and 0.90 eV for the minority spin, which add in squares. In these sums the two spins have 0.21 and 0.43 states per eV and atom, with root-mean-square velocities of 3.03 and 0.99 × 10⁵ m/s. With one relaxation time, the current's spin polarisation is 65%, in favour of the majority spin."]}, "run_times": {"this_property": ["r²SCAN single point with band energies, 6 runs (12 atoms, 784 k-points, spin-polarised): from 25 s (bands at 58 k-points) to 1.8 min (bands at 320 k-points) on 16 vCPUs, summing to 5.6 min.", "BoltzTraP2, band interpolation and Boltzmann transport, 3 runs (12 atoms, 21 bands): from 7 s (58 irreducible k-points) to 8 s (396 irreducible k-points) on 4 vCPUs (AMD EPYC), summing to 22 s.", "Together these used 91 vCPU-minutes."]}}